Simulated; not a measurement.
{"film": "amorphous LaAlO₃", "guest": "Ir", "charge": "+1", "method": "Plane-wave PAW DFT in our DFT code, at Γ, in fixed periodic cells with one added atom of the guest. Many starts were proposed by a learned potential, and r²SCAN found every structure here, with a cutoff of 330 eV, coarse grids and a held total spin. Energies are single points at those structures, with a free spin and the program's search for lower electronic states, in r²SCAN, r²SCAN+rVV10 and PBEsol at 570 eV, and in HSE06 and DD-PBE0 at 510 eV. (The cutoffs are smooth, and the program's warnings quote their upper ends, 10% higher.) Another method may prefer another site, spin or path than r²SCAN's. DD-PBE0 is PBE0 with 1/ε∞ of exact exchange, here 0.29. A full shell with a wide gap was tested for a magnetic state only in r²SCAN. There is no spin–orbit coupling, and no thermal or zero-point term. A cell's highest filled and lowest empty Kohn–Sham levels are given where they lie at the guest, shifted for its images, which can put them outside the gap.", "cells": "The film is modelled by 6 periodic cells, with no surface, which were chosen from 8 for a low energy and a wide gap. First the learned potential PET-MAD-S 1.6 quenched them from the melt at a median rate of about 60 K/ps, with springs to keep hot anions from pairing. r²SCAN, in an earlier build of our DFT code, then aged each by keeping whichever of over 100 local disturbances lowered it, and r²SCAN+rVV10 relaxed it to zero stress. This record uses 2 of them.", "check_against_measurements": "This film and charge haven't been checked. In the method's main check, which it missed, singly charged ions' barriers in SiO₂ and As₂Se₃ were about a quarter too low. Six looser comparisons were from 56% too low to 31% too high, and four disputed or doubtful measurements were missed by factors of 2 to 9.", "known_errors": "Cells' barriers scatter by a median 21% of their mean. A missed chain leaves a barrier too high, and a missed site too low. Searched twice as hard from another seed, 11 barriers under 2.8 eV moved by a mean of 7% (37% at worst). Higher ones are usually too high: 11 moved by a mean of 12% (39% at worst), mostly downwards. The RPA, at r²SCAN's structures, differed from 113 full shells' barriers by a mean of 4%, and VASP's r²SCAN from 14 barriers by 1%. In cells four times as large, 9 barriers at charge +1 moved by a mean of 1.4%, and 3 other saddles weren't found again. Real films have rarer and deeper traps, and other defects, than a few small cells do.", "film_alone": {"atoms_in_a_cell": {"Al": 21, "La": 21, "O": 63}, "density_g_per_cm3": 4.99, "r²SCAN_permittivity_at_Γ_as_a_median_of_three_cells": {"static": 16.14, "optical": 3.48}, "gap_at_Γ_eV": {"r²SCAN": 4.15, "r²SCAN+rVV10": 4.06, "PBEsol": 3.61, "HSE06": 5.2, "DD-PBE0": 6.3}}, "definitions": "A cell's barrier is the highest top on the lowest chain of hops found that takes the guest from its lowest site to a site at least 10 Å away, and counts from the lowest site. The search, in r²SCAN, pulled the guest from the low sites in many directions, ran elastic bands between some of them, converged the saddles that mattered, and relaxed to both sides of each. The other methods were run only at the first site and r²SCAN's one or two highest tops, so they can miss their own highest. It's that atom's own barrier, with no field and no other defect. The charge is the whole cell's, and the barrier has no correction for its images. The film's strain energy is that of its atoms as they stand, with the guest taken away, over the untouched film. Its lasting change compares the last site with the first, each emptied and relaxed. Two of the film's atoms count as bonded up to 0.33 Å over their covalent radii's sum, unless both are Si, Ge, B or P and they share two or more N, O or C neighbours. A bond is listed as broken or made only if their distance also changes by over 0.5 Å, and a metal's contacts with metals, Si or Ge aren't listed.", "this_charge's_mean_energy_over_the_stablest_at_mid-gap_eV": {"r²SCAN": 0.0, "HSE06": 0.02}, "mean_barrier_eV": {"r²SCAN": 3.23, "r²SCAN+rVV10": 3.22, "PBEsol": 3.05, "HSE06": 3.27, "DD-PBE0": 3.3}, "methods_spread_percent_of_r²SCAN's": 8, "methods_agree_on_the_cells'_order": true, "rates": {"about": "log₁₀ of the rate a second of such a move, from each method's mean barrier, with an assumed prefactor of 10¹³ a second, no field, and the film and the charge unchanged. An error of 0.2 eV is 1.5 powers of ten at 400 °C.", "100 °C": {"r²SCAN": -30.6, "r²SCAN+rVV10": -30.5, "PBEsol": -28.2, "HSE06": -31.2, "DD-PBE0": -31.6, "r²SCAN's_slowest_and_fastest_cells": [-30.7, -30.5]}, "400 °C": {"r²SCAN": -11.2, "r²SCAN+rVV10": -11.1, "PBEsol": -9.8, "HSE06": -11.5, "DD-PBE0": -11.7, "r²SCAN's_slowest_and_fastest_cells": [-11.2, -11.1]}}, "by_cell": {"cell 1": {"search": "9 paths that a learned potential proposed, 255 pulls and 18 bands met 204 sites and 53 converged saddles, in 13,705 force calls, of which the last 5,272 gained little or nothing.", "barrier_eV": {"r²SCAN": 3.24, "r²SCAN+rVV10": 3.23, "PBEsol": 3.04, "HSE06": 3.25, "DD-PBE0": 3.27}, "r²SCAN": {"lowest_site": {"film's_bonds_changed": {"broken": {"La–O": 1}, "made": {"La–O": 1}}, "neighbours_Å": "O 2.07, O 2.08, O 2.13, O 2.14, La 2.72", "guest's_Bader_charge_e": 0.44, "cell's_moment_μB": 0, "highest_filled_level": {"over_the_film's_valence_edge_eV": 1.26, "share_on_the_guest": 0.62}, "film's_strain_energy_eV": 2.28, "atoms_within_3.6_Å_of_the_guest_xyz": "O 1.00 0.74 1.66; O 1.90 -0.83 -0.17; O -1.92 0.89 0.25; O -1.16 -1.01 -1.48; La -0.74 -2.50 0.77; Al -2.37 0.30 -1.35; Al 2.14 -0.87 1.67; La -0.48 2.77 1.10; O 0.49 2.75 -1.16; La 2.32 0.93 -1.83; O 0.95 -2.03 2.40; O -2.06 -1.04 2.35; O -2.01 1.56 -2.52; La -0.30 0.00 3.57; Al -0.43 2.42 -2.60"}, "highest_top": {"distance_from_the_lowest_site_Å": 7.3, "film's_bonds_changed_since_then": {"broken": {"La–O": 8}, "made": {"La–O": 8}}, "neighbours_Å": "O 1.99, O 2.04, O 2.08, Al 2.50, La 3.63", "guest's_Bader_charge_e": 0.23, "cell's_moment_μB": 0.0, "guest's_Hirshfeld_moment_μB": 0.04, "highest_filled_level": {"over_the_film's_valence_edge_eV": 1.5, "share_on_the_guest": 0.65}, "lowest_empty_level": {"over_the_film's_valence_edge_eV": 2.77, "share_on_the_guest": 0.52}, "film's_strain_energy_eV": 4.76, "atoms_within_3.6_Å_of_the_guest_xyz": "O 0.53 1.91 -0.08; O 0.67 -1.78 -0.74; O -1.05 -1.40 1.11; Al 0.48 -0.80 -2.32; Al -0.64 -2.69 0.03; O -2.37 1.51 0.34; La -0.91 2.37 1.88; Al 0.34 3.10 -1.38; O 1.17 0.56 -3.17; O -1.07 -1.30 -3.06"}, "hops": [{"top_eV": 2.37, "top_is": "the highest point of a pull or a band, as no saddle converged", "neighbours_at_the_top_Å": "O 1.90, O 1.94, La 2.73, La 3.00", "next_site_eV": 1.27, "neighbours_there_Å": "O 1.89, O 2.06, O 2.12, La 2.71, La 2.72", "guest_moves_Å": 3.3, "film's_largest_move_Å": 0.8, "lesser_sites_passed": 2}, {"top_eV": 1.88, "neighbours_at_the_top_Å": "O 1.82, O 1.92, La 2.90, La 2.91", "next_site_eV": 1.14, "neighbours_there_Å": "O 2.03, O 2.10, O 2.19, O 2.21, La 2.70, La 2.72", "guest_moves_Å": 2.0, "film's_largest_move_Å": 1.3, "lesser_sites_passed": 5}, {"top_eV": 2.94, "neighbours_at_the_top_Å": "O 2.01, O 2.02, O 2.11, O 2.62, La 2.71, La 2.78", "next_site_eV": 1.97, "neighbours_there_Å": "O 2.08, O 2.09, O 2.12, O 2.17, La 2.67, La 3.08", "guest_moves_Å": 2.7, "film's_largest_move_Å": 1.4, "lesser_sites_passed": 1}, {"top_eV": 3.24, "neighbours_at_the_top_Å": "O 1.99, O 2.04, O 2.08, Al 2.50, La 3.63", "next_site_eV": 2.26, "neighbours_there_Å": "O 2.09, O 2.11, O 2.15, O 2.18, Al 2.39", "guest_moves_Å": 2.2, "film's_largest_move_Å": 1.5, "lesser_sites_passed": 4}, {"top_eV": 2.84, "neighbours_at_the_top_Å": "O 2.04, O 2.04, O 2.10, Al 2.41, La 3.54", "next_site_eV": 0.68, "neighbours_there_Å": "O 2.09, O 2.13, O 2.15, O 2.16, Al 2.45", "guest_moves_Å": 0.7, "film's_largest_move_Å": 1.9, "lesser_sites_passed": 3}, {"top_eV": 2.55, "neighbours_at_the_top_Å": "O 1.85, O 2.01, La 2.73, La 2.94", "next_site_eV": 2.28, "neighbours_there_Å": "O 1.93, O 2.06, O 2.15, La 2.67, La 2.80", "guest_moves_Å": 1.8, "film's_largest_move_Å": 0.6}], "film's_bonds_changed_at_the_end": {"broken": {"La–O": 1}, "made": {"La–O": 1}}, "lasting_change_in_the_film_eV": 0.0}}, "cell 2": {"search": "9 paths that a learned potential proposed, 151 pulls and 14 bands met 160 sites and 34 converged saddles, in 10,057 force calls, of which the last 4,800 gained little or nothing.", "barrier_eV": {"r²SCAN": 3.22, "r²SCAN+rVV10": 3.21, "PBEsol": 3.05, "HSE06": 3.29, "DD-PBE0": 3.33}, "r²SCAN": {"lowest_site": {"film's_bonds_changed": {"broken": {"La–O": 3}, "made": {"La–O": 3}}, "neighbours_Å": "O 1.98, O 2.07, O 2.11, O 2.16, Al 2.50, La 2.75", "guest's_Bader_charge_e": 0.42, "cell's_moment_μB": 0, "highest_filled_level": {"over_the_film's_valence_edge_eV": 1.66, "share_on_the_guest": 0.62}, "film's_strain_energy_eV": 2.07, "atoms_within_3.6_Å_of_the_guest_xyz": "O -0.08 -0.72 -1.84; O 2.06 0.12 -0.15; O -2.10 -0.06 0.14; O -0.11 0.97 1.92; Al -1.67 0.15 1.85; La 0.80 2.61 0.31; La -1.94 1.09 -2.01; Al 2.64 -1.38 0.59; O 1.55 -2.23 1.71; La 2.24 0.48 -2.55; O -0.89 3.14 -1.16"}, "highest_top": {"distance_from_the_lowest_site_Å": 3.2, "film's_bonds_changed_since_then": {"broken": {"Al–O": 1, "La–O": 3}, "made": {"Al–O": 1, "La–O": 2}}, "neighbours_Å": "O 1.80, O 1.93, Al 2.36, Al 3.11", "guest's_Bader_charge_e": 0.17, "cell's_moment_μB": 2.0, "guest's_Hirshfeld_moment_μB": 1.24, "highest_filled_level": {"over_the_film's_valence_edge_eV": 0.72, "share_on_the_guest": 0.5}, "lowest_empty_level": {"over_the_film's_valence_edge_eV": 1.72, "share_on_the_guest": 0.53}, "film's_strain_energy_eV": 3.84, "atoms_within_3.6_Å_of_the_guest_xyz": "O 0.65 -1.67 -0.13; O -0.68 1.77 0.37; Al -0.94 0.82 2.00; O 0.97 1.04 2.49; La -0.41 1.95 -2.11; O 1.01 0.12 -2.76; O -1.45 -0.77 2.59; O 2.35 1.93 -0.46; Al 2.30 1.68 1.25; La -0.05 -2.02 -2.43; La -1.90 -2.64 0.92"}, "hops": [{"top_eV": 1.72, "neighbours_at_the_top_Å": "O 1.89, O 1.93, La 3.29", "next_site_eV": 0.81, "neighbours_there_Å": "O 2.03, O 2.09, O 2.16, O 2.16, Al 2.46, La 3.00", "guest_moves_Å": 2.3, "film's_largest_move_Å": 0.9, "lesser_sites_passed": 1}, {"top_eV": 3.22, "top_is": "the highest point of a pull or a band, as no saddle converged", "neighbours_at_the_top_Å": "O 1.80, O 1.93, Al 2.36, Al 3.11", "next_site_eV": 1.52, "neighbours_there_Å": "O 2.04, O 2.09, O 2.12, O 2.23, Al 2.49, La 2.96, La 3.89", "guest_moves_Å": 3.3, "film's_largest_move_Å": 0.6, "lesser_sites_passed": 2}, {"top_eV": 2.73, "neighbours_at_the_top_Å": "O 2.08, O 2.12, O 2.12, O 2.16, Al 2.35, La 2.77", "next_site_eV": 2.43, "neighbours_there_Å": "O 2.07, O 2.12, O 2.14, O 2.17, Al 2.47, La 2.79, La 3.02", "guest_moves_Å": 0.7, "film's_largest_move_Å": 1.6, "lesser_sites_passed": 1}, {"top_eV": 3.05, "neighbours_at_the_top_Å": "O 2.07, O 2.10, O 2.15, O 2.65, La 2.66, Al 2.86", "next_site_eV": 2.46, "neighbours_there_Å": "O 2.05, O 2.09, O 2.11, O 2.17, La 2.60", "guest_moves_Å": 0.7, "film's_largest_move_Å": 0.9}, {"top_eV": 3.13, "neighbours_at_the_top_Å": "O 1.88, O 1.97, Al 2.40, La 2.78", "next_site_eV": 0.4, "neighbours_there_Å": "O 2.06, O 2.12, O 2.12, O 2.13", "guest_moves_Å": 3.1, "film's_largest_move_Å": 0.8, "lesser_sites_passed": 1}, {"top_eV": 2.59, "neighbours_at_the_top_Å": "O 1.89, O 1.89, La 2.73, La 2.81, Al 3.12", "next_site_eV": 1.25, "neighbours_there_Å": "O 2.06, O 2.08, O 2.10, O 2.15, La 2.81, La 2.82", "guest_moves_Å": 3.4, "film's_largest_move_Å": 1.1, "lesser_sites_passed": 2}], "film's_bonds_changed_at_the_end": {"broken": {"La–O": 3}, "made": {"La–O": 4}}, "lasting_change_in_the_film_eV": -0.37}}}, "doubts": ["Some of these results are doubtful; see the notes after them."], "notes_on_the_results": {"doubts": ["At the highest top in cell 2, the state in r²SCAN, r²SCAN+rVV10, PBEsol, HSE06 and DD-PBE0 has a moment of about 2 μB, but the structure was found with 0.", "The highest top in cell 2 is the highest point of a pull or a band, as no saddle converged, so it's rough, and more often too high than too low.", "In cell 2 the single points put the barrier far from the search's own, so an electronic state probably differs."]}, "run_times": ["further relaxations at one charge, in r²SCAN at the searches' cutoff, in our DFT code, 2 runs (106 atoms): 93 to 109 s each on one H100.", "a stretch of the search for hops, in r²SCAN at the searches' cutoff, in our DFT code, 4 runs (106 atoms): 428 to 1,035 s each on one H100.", "searches for saddles and their ends with a learned potential, and not DFT, 4 runs (106 atoms): 327 to 677 s each on one shared H100.", "saddles from proposed paths, in r²SCAN at the searches' cutoff, in our DFT code, 2 runs (106 atoms): 225 to 243 s each on one H100.", "bands that could complete a lower chain, in r²SCAN at the searches' cutoff, in our DFT code, 2 runs (106 atoms): 20 to 50 s each on one H100.", "single points in r²SCAN, with the search for lower states, in our DFT code, 7 runs (105 to 106 atoms): 69 to 1,220 s each on 8 vCPUs (AMD EPYC 9755).", "single points in r²SCAN, then r²SCAN+rVV10, then PBEsol, with the search for lower states, in our DFT code, 5 runs (106 atoms): 191 to 1,355 s each on 8 vCPUs (AMD EPYC 9755).", "single points in HSE06, then DD-PBE0, with the search for lower states, in our DFT code, 5 runs (106 atoms): 31 to 156 s each on one H100.", "relaxations of the film with the guest taken out, in r²SCAN at the searches' cutoff, in our DFT code, 2 runs (105 atoms): 392 to 446 s each on 4 vCPUs (AMD EPYC 9755)."]}